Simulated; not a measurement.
{"formula": "Nb2FeB2", "space_group": "Cmmm", "property": "Bader charges", "method": {"name": "r²SCAN, with Bader's analysis of the density", "program": "our DFT code", "known_error": "In our tests on over 100 crystals, our DFT code's and VASP's mean charges of an element differed by 0.01 e in the median, and by about 0.3 e at most, in perchlorates, where our DFT code's match a calculation with all the electrons."}, "notes": ["A Bader charge is not an oxidation state: in a salt it's usually smaller, and in an alloy it also counts how the atoms share the space.", "Our own script averages the atoms' charges, and gives any maximum of the density on a bond between two like atoms of a non-metal or metalloid to those atoms.", "Electrons between the atoms, as in an electride, count as an atom's unless the density has a maximum there.", "The remaining notes are on the crystal's structure and ground state.", "r²SCAN puts the magnetic metals Cr, Fe and Co too low in energy beside many of their compounds, so one that has been made can seem unstable, most of all where that element is among its competing phases.", "r²SCAN can give a metal moments that are too large, or that the real one lacks, and can choose the wrong order."], "caution": "The crystal's structure or ground state is in some doubt; see the notes after the results.", "structure": {"cell": {"a": 3.093, "b": 11.428, "c": 3.262}, "sites": [["Nb", "4i", 0, 0.1356, 0], ["Fe", "2c", 0.5, 0, 0.5], ["B", "4j", 0, 0.2915, 0.5]], "relaxed_in": "r²SCAN", "starting_structure": "a calculated one from the Open Quantum Materials Database"}, "values": {"mean_charges_e": {"Nb": 1.18, "Fe": -0.38, "B": -1.0}, "mean_basin_volumes_Å3": {"Nb": 12.8, "Fe": 13.7, "B": 9.2}}, "ground_state": {"method": "r²SCAN", "program": "our DFT code", "energy_above_hull_meV_per_atom": 54, "magnetic_order": "ferromagnetic"}, "notes_on_the_results": {"notes": ["The remaining notes are on the crystal's structure and ground state.", "Another structure of this formula, one from the Materials Project in space group P4/mbm, lies 36 meV per atom below the crystal."]}, "run_times": {"this_property": ["Our DFT code, r²SCAN single point with Bader charges (5 atoms, 1,920 k-points, spin-polarised): 89 s on 4 vCPUs (Intel Xeon)."]}}